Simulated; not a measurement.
{"formula": "Y3FeO6", "space_group": "Cmc2_1", "property": "dielectric response", "method": {"name": "r²SCAN+U (U = 2.5 eV on Fe) finite displacements for the vibrations and the Born charges, by forces and Berry phases, and HSE06 perturbation theory for the electronic permittivity, at 0 K, in its magnetic order", "program": "dft", "known_error": "In our tests of this method on magnetic insulators in which HSE06 gave a value, most of them with a U, the electronic permittivity was typically 5% from the measured one (12 crystals, whose mean errors reached 10%), and the static one typically 7% (15, many measured at room temperature, whose mean errors reached 21%)."}, "notes": ["The indices and the reflectance, at normal incidence, hold well below the gap and above the vibrations, and the polarisability is by Clausius and Mossotti's relation. A single permittivity is a mean over directions, and the single index and the reflectance follow from the mean electronic permittivity. The principal indices are listed lowest first, and the birefringence is their spread.", "Tensors have x along a and y in the plane of a and b, and a Born tensor is that of the atom at its site's listed position, with a row for each direction of the field. An element's sites are numbered in the structure's order.", "The listed frequencies are harmonic, at Γ and transverse, with each degenerate set given once. Stability away from Γ wasn't calculated.", "The static permittivity is for a cell that keeps its shape, so it leaves out any part from a piezoelectric strain.", "The remaining notes are on the crystal's structure and ground state.", "In our tests on oxides, the gap in r²SCAN with a U missed measured ones by 0.5 eV on average, and was about as often too wide as too narrow.", "r²SCAN+U can choose the wrong magnetic order, or give one to a crystal that really has none."], "caution": "Some of these results are doubtful; see the notes after them.", "structure": {"cell": {"a": 8.841, "b": 11.089, "c": 5.436}, "sites": [["Y", "4a", 0, 0.1024, 0], ["Y", "8b", 0.1932, 0.3946, 0.0464], ["Fe", "4a", 0, 0.3077, 0.5762], ["O", "4a", 0, 0.2839, 0.233], ["O", "4a", 0, 0.4611, 0.733], ["O", "8b", 0.1582, 0.236, 0.758], ["O", "8b", 0.1607, 0.0166, 0.2734]], "relaxed_in": "r²SCAN+U (U = 2.5 eV on Fe)", "starting_structure": "a calculated one from the Alexandria database"}, "values": {"static_permittivity": 13.7, "electronic_permittivity": 3.92, "ionic_permittivity": 9.79, "refractive_index": 1.98, "principal_refractive_indices": [1.963, 1.965, 2.012], "birefringence": 0.049, "reflectance_below_the_gap": 0.108, "electronic_polarisability_Å3_per_formula_unit": 15.7, "static_permittivity_tensor": [[13.8, 0, 0], [0, 13.3, 0], [0, 0, 14.0]], "electronic_permittivity_tensor": [[3.85, 0, 0], [0, 3.86, 0], [0, 0, 4.05]], "born_charges_e": [{"site": "Y1", "mean": 3.71, "tensor": [[3.47, 0, 0], [0, 3.76, -0.21], [0, -0.07, 3.89]]}, {"site": "Y2", "mean": 3.82, "tensor": [[3.95, 0.32, 0.31], [0.17, 3.71, -0.04], [0.03, -0.08, 3.79]]}, {"site": "Fe", "mean": 2.66, "tensor": [[2.33, 0, 0], [0, 2.46, -0.06], [0, 0.06, 3.2]]}, {"site": "O1", "mean": -2.41, "tensor": [[-1.97, 0, 0], [0, -2.14, -0.06], [0, -0.06, -3.13]]}, {"site": "O2", "mean": -2.2, "tensor": [[-2.03, 0, 0], [0, -2.54, -0.03], [0, -0.04, -2.01]]}, {"site": "O3", "mean": -2.23, "tensor": [[-2.3, 0.39, -0.12], [0.46, -2.29, -0.12], [-0.04, -0.1, -2.11]]}, {"site": "O4", "mean": -2.47, "tensor": [[-2.55, -0.11, -0.21], [-0.05, -2.19, -0.13], [-0.12, -0.14, -2.66]]}], "infrared_active_frequencies_cm-1": [129, 138, 141, 147, 150, 169, 176, 186, 186, 188, 210, 217, 236, 246, 253, 269, 292, 293, 305, 315, 319, 331, 345, 350, 351, 358, 368, 375, 404, 417, 418, 434, 449, 492, 518, 538, 548, 560, 562, 579, 595, 626, 637, 668], "permittivity_that_each_adds": [0.05, 0.11, 0.02, 0.21, 0.11, 0.04, 0.02, 0.82, 0.03, 0.88, 0.63, 0.03, 0.06, 0.12, 0.05, 0.13, 0.05, 0.0, 0.28, 1.49, 1.55, 0.11, 0.36, 0.05, 0.02, 1.15, 0.03, 0.17, 0.04, 0.38, 0.14, 0.02, 0.04, 0.0, 0.04, 0.0, 0.16, 0.0, 0.08, 0.18, 0.12, 0.0, 0.0, 0.0], "other_optical_frequencies_cm-1": [97, 151, 164, 167, 200, 248, 302, 350, 371, 390, 405, 557, 610], "highest_polar_longitudinal_frequency_cm-1": 694}, "ground_state": {"method": "r²SCAN+U", "program": "dft", "energy_above_hull_meV_per_atom": 16, "magnetic_order": "ferromagnetic"}, "notes_on_the_results": {"notes": ["Those differ slightly, which adds to the error of any difference between the runs, and can by itself fail a check.", "Perturbation theory here doesn't take r²SCAN with spin, so the electronic permittivity is HSE06's, on the same structure. The field's k-mesh was a little too coarse. So HSE06's response is corrected by half of the change that PBEsol+U shows from that mesh to a converged one, since HSE06's electronic permittivity changed by about that share in our tests. Uncorrected, the mean electronic permittivity is 3.86.", "Of the 9.79 that the ions add to the mean permittivity, 1.55 comes from the vibration at 319 cm⁻¹ (kinetic energy 79% O and 14% Y), 1.49 from that at 315 cm⁻¹ (68% O and 27% Y) and 1.15 from that at 358 cm⁻¹ (87% O). The lowest vibration that adds 0.1 or more is at 138 cm⁻¹ (53% Fe, 24% Y and 23% O), and adds 0.11. The polar vibrations' mean frequency, weighted by what each adds and taken over inverse squares, is 257 cm⁻¹.", "The lowest optical vibration's kinetic energy is 68% Y and 22% Fe, and the highest one's 94% O.", "For comparison, the crystal was relaxed again and calculated wholly in PBEsol, with a U of 3.5 eV on Fe. Its volume there is 1.9% smaller. Its gap on the k-mesh is then 2.51 eV. That gives a mean electronic permittivity of 4.60 and a static one of 14.7, with the lowest vibration at 95 cm⁻¹. That relaxation, and any run in PBEsol with phonons or Berry phases, count in this record's times, but not in its values."]}, "run_times": {"this_property": ["r²SCAN+U finite-difference Γ-point phonons with their ground state (20 atoms, 48 k-points, spin-polarised): 5.5 min on 16 vCPUs (AMD EPYC).", "r²SCAN+U single point with Berry-phase polarisation (20 atoms, 80 k-points, spin-polarised): 35 s on 4 vCPUs (AMD EPYC).", "r²SCAN+U single point with Berry-phase polarisation, 34 runs (20 atoms, 80 k-points, spin-polarised): 12 to 30 s each on 16 vCPUs, summing to 12 min.", "HSE06 single point (20 atoms, 8 k-points, spin-polarised): 25 s on 16 vCPUs (AMD EPYC).", "HSE06 DFPT permittivity and Born charges with their ground state (20 atoms, 8 k-points, spin-polarised): 14 min on 16 vCPUs (AMD EPYC).", "PBEsol+U single point (20 atoms, 48 k-points, spin-polarised): 24 s on 4 vCPUs (AMD EPYC).", "PBEsol+U single point, 2 runs (20 atoms, 180 k-points, spin-polarised): 16 to 19 s each on 16 vCPUs (AMD EPYC).", "PBEsol+U single point with band energies, 6 runs (20 atoms, 180 k-points, spin-polarised): from 15 s (bands at 15 k-points) to 32 s (bands at 68 k-points) on 16 vCPUs (AMD EPYC), summing to 2.5 min.", "PBEsol+U DFPT permittivity and Born charges with their ground state (20 atoms, 8 k-points, spin-polarised): 2.2 min on 4 vCPUs (AMD EPYC).", "PBEsol+U DFPT permittivity and Born charges with their ground state (20 atoms, 54 k-points, further k-points of its own for the field's response, spin-polarised): 36 s on 16 vCPUs (AMD EPYC).", "PBEsol+U relaxation (20 atoms, 48 k-points, spin-polarised, 6 steps): 17 s on 16 vCPUs (AMD EPYC).", "PBEsol+U DFPT Γ-point phonons, permittivity and Born charges with their ground state (20 atoms, 54 k-points, further k-points of its own for the field's response, spin-polarised): 96 s on 16 vCPUs (AMD EPYC).", "Together these used 10 vCPU-hours."]}}